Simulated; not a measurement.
{"formula": "Mn2ZrWO8", "space_group": "Cmmm", "property": "magnetocrystalline anisotropy and orbital moments", "method": {"name": "r²SCAN with spin–orbit coupling, in the projected form, by second variation", "program": "dft", "known_error": "Our tests hardly cover such a crystal, and so don't give its error. r²SCAN has no unique form for spins that can tilt. On 60 random magnets with small cells, in the DFT code but with older PAW data and coarser k-meshes, the spin–orbit part in its multicollinear form, which we trust less, differed from the projected form's by a median of 21%, and had the other sign for 6. In the projected form, second variation came within 10% of self-consistent runs for 56 of the 58 of those that had both."}, "notes": ["Spin–orbit coupling is added to the collinear state by second variation. In r²SCAN the spin moments within atomic spheres are Mn ±3.28 μB. This calculation leaves out the U, so its moments and gap differ from the ground state's. Without spin–orbit coupling, and on a rough k-mesh, the gap is about 1.0 eV.", "With so heavy an element, second variation can be a third off a self-consistent result.", "None of the insulators with first-row d³ or high-spin d⁵ ions that we set against measurement had a measured anisotropy over 0.3 meV per magnetic atom. Where the calculated one was larger, PBE and r²SCAN have differed by as much as a factor of two or three.", "The anisotropy is for 0 K, and includes the dipolar energy. We haven't tested the orbital moments against measurements.", "The remaining notes are on the crystal's structure and ground state.", "In our tests on oxides, the gap in r²SCAN with a U missed measured ones by 0.5 eV on average, and was about as often too wide as too narrow.", "r²SCAN+U can choose the wrong magnetic order, or give one to a crystal that really has none."], "caution": "Some of these results are doubtful; see the notes after them.", "values": {"anisotropy_constant_MJ_per_m3": 1.69, "anisotropy_energy_meV_per_magnetic_atom": 0.73, "easy_axis": "[0.01 1 0]", "hard_axis": "c", "direction_is_clear_of_the_known_error": null, "orbital_moments_μB": {"spins along [0.01 1 0]": {"Mn": -0.025}, "spins along [1 −0.01 0]": {"Mn": -0.002}}}, "structure": {"cell": {"a": 6.522, "b": 7.024, "c": 6.05}, "sites": [["Mn", "4k", 0, 0, 0.2496], ["Zr", "2b", 0.5, 0, 0], ["W", "2c", 0.5, 0, 0.5], ["O", "4g", 0.1834, 0, 0], ["O", "4h", 0.1974, 0, 0.5], ["O", "8n", 0, 0.3158, 0.2704]], "relaxed_in": "r²SCAN+U (U = 1.7 eV on Mn and 3 eV on W)", "starting_structure": "a calculated one from the Alexandria database"}, "ground_state": {"method": "r²SCAN+U", "program": "dft", "energy_above_hull_meV_per_atom": 58, "magnetic_order": "antiferromagnetic"}, "notes_on_the_results": {"notes": ["In the calculated order, spins are opposed in all of the Mn–Mn pairs at 3.02 Å. The real crystal's pattern can be another.", "These values may be far off, even in sign, since it is an insulator whose Mn has 4 of one spin's d orbitals, and none of the other's, over 80% full.", "The easiest direction comes out as [0.01 1 0]. Spins along [1 −0.01 0] cost 0.73 meV per magnetic atom more, and along c, the hardest, 0.78. The barrier between the first two is K = 1.69 MJ/m³. The order has less symmetry than the crystal, and this is for the domain whose spins are reversed by the shortest step along [1 −1 0] and kept by that along [110].", "In meV per magnetic atom, the energy along [1 −0.01 0] less that along [0.01 1 0] is made of +0.73 from spin–orbit coupling in second variation and +0.00 from the dipolar fields between the atoms (without a sample's shape). Half the change in each element's spin–orbit energy is Mn +0.74, Zr +0.01, W +0.01, O −0.02. That splits what two elements cause together equally between them, and would add up to the first part if second order were exact.", "Orbital moments are means over a site's atoms, projected on orthogonalised (Löwdin) atomic orbitals, in second variation, and positive where parallel to the atom's spin.", "The dipolar part is summed over the spin density of the run without spin–orbit coupling. It leaves out each atom's field on itself, taking an atom to be all the points that lie nearest to it. With touching spheres as the atoms, it would be +0.01 meV per magnetic atom, in place of +0.00.", "In its projected form, r²SCAN sees the spin density only along the direction that is being tested, so a tilt of the spins away from that direction has no exchange field.", "The finest k-mesh has 480 points, with a smearing of 0.05 eV. The directions are compared by their free energies at that smearing. The PAW data and the cutoff, of 594 eV, are the defaults of the DFT code."]}, "run_times": {"this_property": ["r²SCAN single point, 2 runs (24 atoms, spin-polarised): 65 s (36 k-points) and 88 s (60 k-points) on 4 vCPUs (Intel Xeon).", "NumPy and SciPy, dipolar sum over the spin density: 37 s on 4 vCPUs (Intel Xeon).", "r²SCAN single point with force-theorem magnetic anisotropy, continued from the converged state (24 atoms, 60 k-points, 480-point k-mesh for the non-self-consistent bands, spin-polarised): 13 min on 4 vCPUs (Intel Xeon).", "Together these used 63 vCPU-minutes."]}}